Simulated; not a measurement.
{"material": "amorphous SiO₂/largely crystalline HfO₂ with an oxide layer of 75% Be and 25% Li", "family": "dipole layers between amorphous silica and largely crystalline hafnia", "design": {"dopant": "Li", "codopant": "Be", "share": 75}, "added_cations_1e14_per_cm2": {"Be": 5.44, "Li": 1.81}, "method": "Learned potentials made this structure. NEP89 quenched the two films, and PET-MAD relaxed them, and then, with every mass set to 25 u, melted the middle of the stack at 5000 K, held it at 3200 K for 4.5 ps, cooled it to 1400 K in 9 ps and then to 100 K, and relaxed it. r²SCAN at 500 eV (PAW, Γ point, dipole correction) then relaxed it for up to 12 steps, towards 0.12 eV/Å. Atoms tagged 0 stayed where the potentials put them, and those tagged 2 moved as one body. The undoped stacks' and crystalline oxides' values were calculated beforehand in the DFT code, with the same PAW files. A threshold shift is the vacuum step of a blank, which is the same stack with a layer of HfO₂, less this stack's.", "check_against_measurements": "This method missed its check: for six elements, differences between mean shifts were 0.32 V off, where 0.25 was allowed and predicting no change gives 0.44. That supports a large change's direction, and not its size. The other quantities are unchecked. No measured shift was compared for Be. No measured shift was compared for Li.", "limits": "There is no silicon channel, gate metal or fixed charge, and the layer was put at the interface by hand. The potentials have no explicit long-range electrostatics. PET-MAD's energies favour large dipoles more than r²SCAN's do, so it probably exaggerates differences between layers. The slab's free faces can set its gap. The melt's height is fixed by an assumed volume for each oxide, which the added thickness mostly repeats.", "note": "This is one small glass. Its step scatters from glass to glass by 0.6 to 1.2 V, depending on the layer, so only the mean of many is a prediction. A state's shares are as the DFT code divides it among the atoms, and another division would give other shares.", "zero_of_the_shifts": "The blank only adds HfO₂ to HfO₂, which should shift nothing, yet its vacuum step lies 0.26 ± 0.05 V from that of the stack with no layer, for an unknown cause. So the zero of these shifts is unsure by about that much, and those from the blank were mostly more negative than the measured ones. This layer's mean shift is negative from the blank and positive from the stack with no layer, so the calculation doesn't show which way it moves a threshold.", "threshold_shift_of_all_cells_V": {"mean": -0.21, "standard_error": 0.079, "cells": 128, "mean_from_the_stack_with_no_layer": 0.055}, "r2SCAN": {"vacuum_step_hafnia_less_silica_eV": -1.33, "slab_gap_eV": 4.37, "highest_filled_state_shares": {"O": 0.94, "Si": 0.03, "Hf": 0.01, "Be": 0.02, "Li": 0.0}, "lowest_empty_state_shares": {"O": 0.4, "Si": 0.0, "Hf": 0.6, "Be": 0.0, "Li": 0.0}, "threshold_shift_V": -0.195, "largest_force_left_eV_per_angstrom": 0.078, "dopants": {"Be": {"effective_coordination_number": 3.14, "oxygen_bond_angstrom": 1.572, "share_of_its_oxygens_on_Si": 0.41, "share_of_its_oxygens_on_Hf": 0.71}, "Li": {"effective_coordination_number": 3.22, "oxygen_bond_angstrom": 1.988, "share_of_its_oxygens_on_Si": 0.57, "share_of_its_oxygens_on_Hf": 0.43}}, "Si_O_Si_bridges": 45, "oxygens_on_one_Si": 7, "O_O_bonds": 0}, "structure_from_the_learned_potentials": {"cell_angstrom": [10.5, 10.5, 28.0], "elements": "O Si Si O O O Si O O O O Si O Si Si O Si Si O O O Si Si O O O O O O O O O Si O O O Si Si O O O Si O O O O Si O Si O Si O O O O Si O O Si Si O O Si Si O O Si O Si O O O Hf O O Hf O O Hf O O O Hf Hf Hf O O Hf O O Hf O O Hf O O O Hf O O O O O O Hf Hf O O O O O O O O O O O Hf Hf O O O O O O Hf Hf O O Hf O O Hf Hf Hf O O O O Hf O Hf Hf Hf O Be O Be O Be O O O Be O Li Li Be Be", "tags": "110111100111101011111011101101111001010000000011000001100111110010010000122122112221122122111222111111122111211212221221112122122211222221111221111111111111111", "positions_angstrom": [[1.458, 2.646, 10.012], [1.681, 8.033, 9.622], [0.545, 3.571, 9.063], [0.076, 2.581, 12.376], [10.403, 4.632, 10.063], [5.427, 1.906, 10.536], [1.574, 2.4, 11.64], [4.433, 6.752, 5.476], [5.133, 9.379, 5.972], [8.874, 9.308, 10.66], [4.853, 5.508, 9.691], [10.049, 6.084, 10.613], [8.754, 0.505, 12.783], [8.955, 9.348, 7.112], [5.922, 9.642, 12.297], [5.259, 4.156, 5.532], [10.157, 6.613, 13.602], [9.102, 9.332, 12.292], [1.025, 6.698, 14.414], [2.424, 9.365, 13.418], [5.249, 3.613, 12.57], [8.358, 6.497, 8.366], [1.776, 9.874, 12.032], [6.826, 4.088, 10.32], [2.624, 3.355, 12.367], [4.256, 7.725, 7.913], [8.608, 6.436, 9.963], [10.254, 5.89, 12.17], [6.817, 6.023, 8.29], [6.044, 0.503, 13.22], [7.359, 8.918, 12.518], [4.993, 8.811, 13.373], [5.809, 0.546, 9.704], [9.848, 2.943, 8.088], [9.446, 10.3, 8.326], [0.206, 9.787, 12.204], [4.066, 5.213, 5.91], [3.8, 3.776, 13.43], [5.896, 3.523, 7.942], [5.955, 1.586, 6.017], [10.474, 4.151, 5.799], [6.244, 3.152, 6.396], [1.408, 8.662, 8.149], [2.59, 8.597, 5.909], [10.284, 9.016, 6.187], [8.441, 7.936, 7.686], [6.247, 3.04, 11.428], [9.576, 1.386, 10.446], [6.064, 0.06, 6.63], [7.864, 3.404, 6.21], [1.165, 8.214, 6.616], [2.559, 4.74, 5.462], [1.379, 4.453, 7.965], [7.382, 0.668, 9.574], [2.172, 0.919, 11.809], [1.242, 4.994, 6.414], [0.971, 6.608, 6.445], [2.59, 6.696, 9.562], [9.195, 1.876, 11.932], [8.857, 0.118, 9.751], [5.415, 9.84, 10.768], [7.716, 2.593, 12.144], [9.262, 3.897, 6.874], [3.867, 6.323, 8.703], [2.278, 9.078, 10.69], [5.434, 0.229, 8.13], [4.122, 8.143, 6.315], [0.325, 7.412, 10.17], [6.134, 4.733, 9.003], [9.126, 5.378, 7.516], [7.634, 10.082, 6.473], [3.843, 5.244, 7.509], [4.04, 2.222, 16.655], [5.547, 7.654, 20.721], [5.546, 10.377, 20.528], [0.301, 7.783, 17.278], [9.046, 7.653, 20.72], [7.298, 5.167, 22.482], [0.072, 2.187, 16.936], [9.062, 6.395, 16.886], [9.049, 10.377, 20.528], [0.296, 2.727, 22.532], [9.046, 3.874, 22.109], [9.209, 4.889, 18.393], [6.047, 9.631, 15.116], [3.796, 5.168, 22.483], [9.044, 2.403, 20.72], [3.654, 7.532, 17.146], [3.796, 7.976, 22.535], [7.296, 2.726, 22.538], [8.968, 10.23, 18.456], [7.17, 8.027, 15.277], [5.101, 0.465, 16.451], [9.048, 9.124, 22.111], [0.297, 7.976, 22.534], [0.297, 10.418, 22.485], [9.392, 9.26, 16.666], [2.098, 5.01, 18.468], [1.91, 8.984, 16.784], [0.261, 6.338, 18.881], [5.56, 6.068, 16.989], [9.422, 8.056, 13.297], [0.281, 9.032, 18.792], [0.295, 5.168, 22.483], [2.047, 3.874, 22.109], [7.126, 7.394, 17.174], [3.417, 5.239, 13.918], [5.887, 2.874, 17.263], [7.296, 10.416, 22.485], [3.755, 6.294, 18.887], [3.658, 3.87, 17.889], [9.048, 5.127, 20.525], [3.87, 1.046, 18.818], [2.047, 10.376, 20.528], [5.547, 5.128, 20.526], [5.547, 2.403, 20.722], [7.638, 3.659, 18.581], [5.547, 3.874, 22.11], [7.296, 6.539, 21.009], [2.099, 1.443, 16.939], [7.093, 0.992, 18.905], [7.35, 6.144, 18.862], [2.047, 2.402, 20.72], [8.984, 5.79, 14.354], [3.797, 2.727, 22.535], [3.796, 1.287, 21.011], [5.711, 4.634, 18.373], [7.297, 7.976, 22.536], [2.046, 5.128, 20.526], [2.047, 9.124, 22.11], [8.704, 1.355, 17.185], [1.928, 6.343, 16.975], [0.296, 6.538, 21.008], [5.547, 9.124, 22.111], [0.295, 1.288, 21.01], [2.046, 7.654, 20.718], [3.796, 10.418, 22.486], [3.673, 9.019, 18.605], [0.511, 3.756, 18.406], [2.046, 10.359, 18.367], [5.412, 8.638, 16.882], [7.296, 1.288, 21.011], [3.796, 6.539, 21.008], [5.416, 10.146, 18.408], [10.436, 0.903, 15.415], [2.566, 6.34, 14.52], [3.888, 2.81, 14.769], [3.552, 8.492, 13.893], [3.492, 7.538, 15.085], [9.096, 0.212, 15.812], [0.251, 1.046, 18.762], [7.686, 0.273, 15.072], [7.304, 8.976, 18.456], [9.205, 5.247, 15.715], [9.522, 3.944, 16.433], [7.664, 7.238, 13.717], [1.358, 10.164, 15.028], [7.491, 0.816, 13.661], [7.288, 2.252, 17.888]]}, "structure_after_r2SCAN": {"cell_angstrom": [10.5, 10.5, 28.0], "elements": "O Si Si O O O Si O O O O Si O Si Si O Si Si O O O Si Si O O O O O O O O O Si O O O Si Si O O O Si O O O O Si O Si O Si O O O O Si O O Si Si O O Si Si O O Si O Si O O O Hf O O Hf O O Hf O O O Hf Hf Hf O O Hf O O Hf O O Hf O O O Hf O O O O O O Hf Hf O O O O O O O O O O O Hf Hf O O O O O O Hf Hf O O Hf O O Hf Hf Hf O O O O Hf O Hf Hf Hf O Be O Be O Be O O O Be O Li Li Be Be", "tags": "110111100111101011111011101101111001010000000011000001100111110010010000122122112221122122111222111111122111211212221221112122122211222221111221111111111111111", "positions_angstrom": [[1.443, 2.632, 10.01], [1.673, 8.029, 9.616], [0.545, 3.571, 9.063], [0.041, 2.58, 12.38], [10.405, 4.629, 10.066], [5.401, 1.912, 10.532], [1.535, 2.398, 11.637], [4.433, 6.752, 5.476], [5.133, 9.379, 5.972], [8.813, 9.304, 10.637], [4.853, 5.51, 9.69], [10.041, 6.082, 10.601], [8.707, 0.492, 12.777], [8.955, 9.348, 7.112], [5.875, 9.63, 12.261], [5.259, 4.156, 5.532], [10.098, 6.614, 13.588], [9.046, 9.326, 12.27], [0.95, 6.684, 14.43], [2.349, 9.353, 13.412], [5.209, 3.623, 12.561], [8.358, 6.497, 8.366], [1.72, 9.872, 12.024], [6.813, 4.088, 10.326], [2.586, 3.366, 12.339], [4.256, 7.725, 7.913], [8.594, 6.421, 9.965], [10.261, 5.909, 12.157], [6.817, 6.023, 8.29], [5.998, 0.493, 13.175], [7.31, 8.91, 12.494], [4.916, 8.807, 13.32], [5.799, 0.56, 9.694], [9.848, 2.943, 8.088], [9.446, 10.3, 8.326], [0.151, 9.773, 12.158], [4.066, 5.213, 5.91], [3.754, 3.79, 13.405], [5.896, 3.523, 7.942], [5.955, 1.586, 6.017], [10.474, 4.151, 5.799], [6.244, 3.152, 6.396], [1.408, 8.662, 8.149], [2.59, 8.597, 5.909], [10.284, 9.016, 6.187], [8.441, 7.936, 7.686], [6.218, 3.045, 11.427], [9.563, 1.375, 10.457], [6.064, 0.06, 6.63], [7.864, 3.404, 6.21], [1.165, 8.214, 6.616], [2.559, 4.74, 5.462], [1.379, 4.453, 7.965], [7.372, 0.711, 9.567], [2.119, 0.917, 11.828], [1.242, 4.994, 6.414], [0.971, 6.608, 6.445], [2.596, 6.702, 9.568], [9.158, 1.87, 11.936], [8.835, 0.124, 9.741], [5.402, 9.837, 10.729], [7.682, 2.587, 12.139], [9.262, 3.897, 6.874], [3.867, 6.323, 8.703], [2.249, 9.079, 10.692], [5.434, 0.229, 8.13], [4.122, 8.143, 6.315], [0.306, 7.405, 10.13], [6.134, 4.733, 9.003], [9.126, 5.378, 7.516], [7.634, 10.082, 6.473], [3.843, 5.244, 7.509], [3.936, 2.213, 16.619], [5.431, 7.621, 20.674], [5.43, 10.345, 20.481], [0.201, 7.779, 17.236], [8.931, 7.621, 20.673], [7.183, 5.135, 22.436], [-0.036, 2.179, 16.882], [8.951, 6.388, 16.834], [8.933, 10.344, 20.481], [0.18, 2.694, 22.486], [8.931, 3.842, 22.062], [9.102, 4.877, 18.343], [5.945, 9.624, 15.078], [3.68, 5.136, 22.436], [8.929, 2.37, 20.673], [3.56, 7.528, 17.116], [3.68, 7.944, 22.488], [7.18, 2.693, 22.491], [8.865, 10.219, 18.414], [7.054, 8.016, 15.231], [4.983, 0.449, 16.405], [8.932, 9.091, 22.064], [0.182, 7.943, 22.487], [0.182, 10.386, 22.438], [9.286, 9.25, 16.624], [1.987, 4.995, 18.421], [1.805, 8.984, 16.744], [0.152, 6.319, 18.833], [5.47, 6.044, 16.931], [9.372, 8.063, 13.294], [0.172, 9.012, 18.753], [0.18, 5.136, 22.436], [1.932, 3.841, 22.062], [7.021, 7.382, 17.133], [3.362, 5.256, 13.885], [5.781, 2.856, 17.233], [7.181, 10.384, 22.438], [3.66, 6.267, 18.838], [3.544, 3.858, 17.839], [8.933, 5.095, 20.478], [3.759, 1.032, 18.774], [1.932, 10.344, 20.481], [5.432, 5.095, 20.48], [5.432, 2.37, 20.675], [7.536, 3.652, 18.538], [5.432, 3.842, 22.063], [7.18, 6.506, 20.962], [1.997, 1.438, 16.891], [6.98, 0.985, 18.854], [7.232, 6.135, 18.818], [1.932, 2.37, 20.673], [8.908, 5.785, 14.3], [3.681, 2.694, 22.489], [3.681, 1.255, 20.964], [5.597, 4.626, 18.326], [7.182, 7.943, 22.49], [1.93, 5.095, 20.479], [1.931, 9.091, 22.063], [8.609, 1.353, 17.156], [1.837, 6.337, 16.936], [0.18, 6.505, 20.962], [5.432, 9.092, 22.064], [0.18, 1.255, 20.963], [1.931, 7.622, 20.671], [3.681, 10.385, 22.439], [3.567, 9.007, 18.564], [0.402, 3.743, 18.36], [1.942, 10.354, 18.318], [5.319, 8.622, 16.857], [7.18, 1.256, 20.964], [3.68, 6.506, 20.962], [5.314, 10.135, 18.367], [10.339, 0.884, 15.371], [2.494, 6.338, 14.508], [3.813, 2.818, 14.736], [3.486, 8.48, 13.855], [3.42, 7.545, 15.057], [9.004, 0.191, 15.779], [0.148, 1.028, 18.711], [7.592, 0.253, 15.061], [7.205, 8.97, 18.412], [9.113, 5.25, 15.67], [9.426, 3.94, 16.374], [7.605, 7.251, 13.682], [1.294, 10.173, 15.012], [7.434, 0.785, 13.646], [7.18, 2.248, 17.854]]}, "run_times": ["melt and quench of 2 cells with the learned potential PET-MAD, 64 runs (159 atoms): 2,230 to 5,603 s each on 4 vCPUs (AMD EPYC, Intel Xeon).", "r²SCAN relaxation, 128 runs (159 atoms): 107 to 1,411 s each on 16 vCPUs (AMD EPYC, Intel Xeon).", "HSE06 single point, 4 runs (159 atoms): 487 to 757 s each on 16 vCPUs (AMD EPYC, Intel Xeon)."]}